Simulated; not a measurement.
{"film": "Co", "face": "Co(0001)", "precursor": "CoCp2", "co_reactants": ["chd"], "abbreviations": {"chd": "1,3-cyclohexadiene, C6H8", "CpH": "cyclopentadiene, C5H6", "Cp": "cyclopentadienyl, C5H5", "C6H6": "benzene, C6H6"}, "about": "A calculated cycle of thermal atomic layer deposition (ALD), in growth on one face of the film itself, so it says nothing of nucleation on another material. Its values are calculated, and use a measurement only where they say so. The precursor and the process may never have been tried, and volatility wasn't calculated. * marks an adsorbed species, (g) a gas and (s) a solid. Formulas show which atoms are joined, and no multiple bonds.", "caveat": "In rev-vdW-DF2's tests of this slab with Cl, CO and an adatom, a finer k-mesh than the energies' moved an energy of adsorption by up to 0.02 eV (1.2%), a wider cell (where the site was the same) by 0.01 eV (0.7%), and more held layers by 0.02 eV (0.9%), where the percentages are of those energies' mean size. r²SCAN+rVV10 makes the clean slab a stronger magnet than rev-vdW-DF2 does (1.80 μB an atom against 1.67), and can stand apart on it: counted from CH₄ and H₂, it puts a C atom 0.67 eV higher, against at most 0.13 on the pure metals without spin.", "series": ["Thermal ALD on Co(0001) with chd, in which the metal's precursor changes", "Thermal ALD on Co(0001) from CoCp2, in which the co-reactant changes", "Thermal ALD from CoCp2 and chd, in which the film or its face changes"], "conditions": "CoCp2 at 10 Pa for 2 s, then chd at 100 Pa for 10 s, each followed by 5 s in vacuum.", "method": {"slab": "The slab was cut from the crystal at rev-vdW-DF2's lattice (a = 2.478, c = 4.003 Å), and is 6.0 Å thick, with its lowest 50% of atoms held. It's a magnet in rev-vdW-DF2, with up to 1.7 μB on an atom, and the learned potentials that proposed its structures take no spin.", "dft": "Plane-wave PAW DFT in our DFT code. Each adsorbed fragment and each step was calculated alone on a slab about 11 to 14 Å wide. Learned potentials proposed poses and paths, and rev-vdW-DF2 gave the structures and the adsorbates' harmonic vibrations. r²SCAN+rVV10, optB88-vdW and RPBE are single points on those. optB88-vdW is close kin to rev-vdW-DF2, so their agreement shows little. RPBE has no dispersion, and can leave a molecule unbound on those structures, which acts as a false barrier to its landing, so its kinetics means little for bulky precursors.", "network": "The steps were listed by rule: the loss of each ligand, the scissions of small fragments, chosen transfers of H and of ligands, and the ways to volatile products. A step outside that list may be faster. A metal complex or silane that any of our cycles doses is taken only in the pose in which it lands, even where a step makes it on the face. Some have a form that is lower by 0.2 to about 2 eV, so such a step can be far too slow. A larger ligand breaks down only by the one or two routes that a rough search with the learned potential PET-MAD found easiest, and takes H in one order. That choice matters: for one Ru precursor, adding other cycles' carbon fragments cut the growth 7 to 600 times, and the precursor's own deposition thousands of times.", "rates": "Harmonic transition-state theory, on the adsorbates' own modes less a saddle's lowest, with those under 50 cm⁻¹ raised to that, and ideal gases with their full entropy. There's no tunnelling, and equivalent paths count once. Diffusion and a molecule's landing in its adsorbed state are assumed to have no barrier. An atom joins or leaves a solid, with no barrier, as a bare adatom. On a flat face a lone one usually lies well above the solid, so the last ligand may leave more easily at a real step or island. A metal atom can also do so with one of the face's O, as at a kink, and in a further run with one halogen. Either can give etching, which may or may not be real. Where DFT's layers of a compound film's own elements, or of Al or Zn, gather into islands, atoms also pass straight between those and the solids, which can speed etching as well as growth, though a step's values are a lone adatom's. Other atoms first have to leave theirs.", "simulation": "Our own mean-field rate equations, with 15 sites a nm² and nothing fitted to measurements, ran from the clean face for up to 100 cycles. Residues can go on building up for thousands, so even a growth that isn't marked as still changing may later fall, or stop. By-products never return, one with a metal, Si or B but no C or H leaves no faster than its vapour pressure in that functional allows (where it isn't also a reactant, and the calculated solids and 100 Pa of O2 can make it up; RPBE's is often many powers of ten above the others', and can give false etching), and the face keeps its structure. In a cycle, residues stay on top and block the face, and a solid that their chemical potentials favour is only noted. The precursor was also run by itself, on the steps that all its cycles on this face share, and once more with its metal's carbides, nitrides, oxides and phosphides free to grow and one atomic layer of the film within reach. Any carbon of its own can also become graphite, with no barrier, in a third such run, and in no other. In those three its own O, and its N except on a nitride, are crowded as its other fragments are. No other solid has a surface of its own, so the model can miss the growth of an oxide that ends a real window. The cycles ended sooner only where they repeated exactly, or were very slow to integrate. Any others are marked as still changing if their deposit varied by over 5% plus 0.005 atoms a nm² in the last 30, unless they swing. A swing's mean can depend on the time steps. Bare foreign adatoms that are under 1e-20 a site name no solid, unless the face also holds islands of them, or bare carbon chains.", "crowding": "A fragment's binding weakens as in DFT's layers of it, or of one with the same two or more atoms other than H, and steeply beyond the densest, which a small cell can make too sharp for a large ligand. Any other, and NH3, is raised by the layer's spreading pressure times its van der Waals footprint, and if it's volatile by at most its binding. Any attraction in DFT's layers is left out, unless single atoms gather into islands. A gas with a calculated vapour pressure counts as volatile above 1e-4 Pa, a sharp switch that can itself start or stop the growth. Only this cycle's own layers lend their curves, so another cycle on this face may crowd the same fragment differently. A molecule that may lie on top of the layer takes almost no room, so one that evaporates slowly can pile up past a layer. A metal complex's saddle is raised as its reactants are, and any other by the mean of its two sides. There are no hydrogen bonds between unlike species, so NH3 and H2O are hindered too much. In 5678 of our rev-vdW-DF2 calculations of a fragment or a saddle in a layer of another, made after this rule was chosen, the mean rise was 0.52 eV, and 0.80 eV by this rule, whose mean error was 0.50 eV (77% of the rises' mean size). 40% of those layers were of O, CO, Cl or F, and 75% on pure metals. A full layer can jam, since a step's products need their whole size in it, which can give a false lack of growth. Growth can be very sensitive to those sizes: making one residue 7% smaller cut one cycle's a hundredfold, and giving fragments that differ only in H their own sizes, in place of one, moved some onsets by over 200 K, in several functionals alike. The model also assumes that H crowds only H, that bare metal atoms crowd only each other, that a co-reactant's own O, N, halogen, Si, B, Al or Zn species crowd only each other (but for O beside a halide or oxide precursor), and that all the rest crowd each other. In DFT's layers those groups do crowd each other. The assumption stands in for a real layer's defects and for reactions on top of it, so the groups' amounts can add up to more than a real face holds. One further run has a single group. Where a layer was calculated in two cells, and its lone fragment binds more strongly in the wider one than in the narrower, that gain is left out, as is any smaller repulsion."}, "checks_against_measurements": ["This model missed our pass mark against published processes (70% of each outcome right, and temperatures within 50 K, better than guessing their median and 75% in order). So did an earlier version, whose cases guided its changes. It ran at its own doses, on flat faces, and is fitted to no case, but wasn't built blind to any. Growth counted, self-limited or not, at any temperature that the paper tried, unless one foreign solid stayed favoured. The figures are rev-vdW-DF2's. Its new cases are too few for a pass. Of 6 processes that grew the metal, it grew it in 3, but all of those are just old cases with one more dose. In 6 that grew an oxide or a nitride, it grew no metal, but nothing else either. For 7 precursors, its temperatures of decomposition were a mean 219 K from the published ones (42% of the absolute temperature; +162 K with its sign), or 120 K (23%; +40 K) if their carbon can become graphite, against 85 K for guessing their median. Many of the published ones are only upper bounds, and one is disputed. On the old cases, which are no test of the changes, it grew the metal in 19 of the 24 that did (RPBE in 4, and rev-vdW-DF2 in 2 if every adsorbate crowds every other), and wrongly in 3 of the 11 that didn't. It was off by 78 K (16%; +58 K) in 18 lowest reported temperatures of growth, against 47 K for guessing, and by 267 K (50%; +255 K) in 8 of decomposition, or 126 K (24%; +37 K) with graphite, against 86 K. Temperatures outside 50 to 650 °C count as those ends, and without graphite 9 of the 15 precursors didn't decompose below 650 °C. Most of the processes that grew the metal burn the ligands of Ru, Rh or Ir, and none confirms the model's growth from a chloride, or of a silicide or an aluminide.", "The model also missed our pass mark on published processes for Co, Cu, Ni, Pt, W and four nitrides, with no silicide or aluminide among them. They were listed beforehand, but the model was then changed after runs on closely related cycles, and a few weren't calculated. In rev-vdW-DF2 it grew the metal in 13 of 15 that did (7 if every adsorbate crowds every other, and 4 in RPBE), though two of those were only a Cu precursor's own decomposition. The count stayed at 13 until more of nitrogen's steps were added, which made it 14, but that came after these results had been seen, so the gain is no test. It grew the metal in just 2 of 12 more that had been set aside as poorer tests. It grew a conducting nitride in 2 of 10 that did, and only from 450 °C. Of 28 that gave an oxide, another nitride or nothing, it wrongly grew the conductor in 11 (4 with that crowding), and nothing in 14. With O₂ or O₃ as the only co-reactant, all 12 processes of Co, Cu, Ni and W really gave oxides, but it gave the metal in 7. It was off by a mean 122 K (23% of the absolute temperature; +89 K with its sign) in 11 lowest reported temperatures of growth, most of all on the nitrides, against 79 K for guessing their median. In 11 temperatures of decomposition, many only bounds and none on Cu or Ni, it was off by 264 K (51%; +264 K), or 135 K (26%; +84 K) with graphite, against 66 K. Those figures count as 650 °C the 2 that didn't grow below that, and the 7 that didn't decompose (1 with graphite).", "Against the tabulated enthalpies of 26 whole reactions of 12 precursors (halides, carbonyls and RuO₄), for each molecule of precursor, the mean absolute error was 1.57 eV (47% of the mean size) in rev-vdW-DF2, 1.59 (47%) in r²SCAN+rVV10, 1.94 (57%) in optB88-vdW and 1.76 (52%) in RPBE. Every one was too far uphill in every method, so the methods' spread doesn't show this error. VASP repeated three of them in all but RPBE, and was a further 0.05 to 0.36 eV uphill (2% to 13% of the error). In rev-vdW-DF2, 93 differences between them of over 0.3 eV (5.1 on average) were 15% off, and 95% had the right sign. So rev-vdW-DF2 missed our pass mark (0.5 eV and 15%). For 3 that burn two precursors' ligands, the mean absolute error was 5.53 eV (8.9% of the mean size) in rev-vdW-DF2, 4.46 (7.1%) in r²SCAN+rVV10, 5.67 (9.1%) in optB88-vdW and 4.88 (7.8%) in RPBE. So rev-vdW-DF2 missed our pass mark (the same).", "Against 15 barriers of small molecules on Ru, Rh, Ir and NiAl, derived from measurements (three are those of functionals that match molecular beams, one of them RPBE), the mean absolute error was 0.41 eV (46% of the mean size) in rev-vdW-DF2, 0.50 (55%) in r²SCAN+rVV10, 0.35 (39%) in optB88-vdW and 0.16 (18%) in RPBE. On average rev-vdW-DF2 put the 7 from the gas 0.56 eV (77%) too low, the 5 splittings on the surface 0.29 eV (31%) too low and the 3 recombinations 0.28 eV (22%) too high. In rev-vdW-DF2, 29 differences between them of over 0.2 eV (0.87 on average) were 58% off, and 86% had the right sign. So rev-vdW-DF2 missed our pass mark (0.2 eV and 25%, with differences under 50% off and 85% right in sign). RPBE met it. Trends between faces are barely tested. No measured case had a halogen, a precursor or a large ligand, or was on Mo or a silicide.", "Against 9 binding energies of H, O and small molecules on Ru, Rh and Ir, derived from measurements, the mean absolute error was 0.33 eV (29% of the mean size) in rev-vdW-DF2, 0.49 (43%) in r²SCAN+rVV10, 0.33 (29%) in optB88-vdW and 0.29 (25%) in RPBE. In rev-vdW-DF2, all of them were too strong. RPBE's error is mostly that of NH₃ and two alkanes, which it binds too weakly or not at all. In rev-vdW-DF2, 7 differences between them of over 0.2 eV (0.61 on average) were 25% off, and 100% had the right sign. So rev-vdW-DF2 missed our pass mark (0.2 eV and 25%, with differences under 50% off and 85% right in sign). Trends between faces are barely tested. No measured case had a halogen, a precursor or a large ligand, or was on Mo or a compound."], "this_network": {"fragments": 70, "steps": {"with a saddle": 88, "with an estimated top": 2}, "layers": 8}, "how_steps_are_given": "Each functional's list is the reaction energy and the barrier (electronic, in eV), and log10 of the rate constant per second at 200, 300 and 400 °C. All are for the bare face, and count from reactants that lie apart, so crowding changes them. A rate is the constant times each reactant's coverage, and a landing's is for one site at its dose's pressure. The bonds and the prefactor are rev-vdW-DF2's, and the prefactor goes with the electronic barrier at 300 °C. The lists of fastest steps rank only scissions, chosen transfers and desorption, and not additions or most other reverse steps, which may be faster.", "cycle": {"simulation": "rev-vdW-DF2's at 200 °C", "outcome": "self-limited growth, with solid C favoured", "its last cycle's balance for each Co atom, to two figures, without traces but with side reactions, which an endless supply of gas can make huge": "CoCp2(g) + 4e+07 chd(g) → Co(s) + 4 cyclo[CH2CH2CH2CH2CHCH](g) + 4e+07 C6H6(g) + 1.5 C2H4(g) + 4e+07 H2(g)", "route": "One closed route along that cycle's net flows, for one unit of Co. Others run beside it, so its net reaction needn't be the balance. On balance this route takes up no chd.", "net": {"reaction": "CoCp2(g) → Co(s) + 5/3 C6H6(g)", "electronic energy, and free energy at 200, 300 and 400 °C with each gas at 1 bar, in eV": {"rev-vdW-DF2": [-1.77, -2.04, -2.1, -2.16], "r²SCAN+rVV10": [-1.68, -1.95, -2.01, -2.07], "optB88-vdW": [-1.88, -2.15, -2.21, -2.27], "RPBE": [-1.89, -2.16, -2.22, -2.28]}, "agreement": "The functionals agree on the sign at 300 °C, where they differ by up to 0.21 eV, or 10% of its mean size.", "by_other_methods": {"about": "Enthalpy at 298 K, partly from measurement. The gases and the solid's free atoms are in each method, in Gaussians, with rev-vdW-DF2's vibrations. The atoms condense by their elements' measured enthalpies of sublimation (CRC Handbook, 2000), and a compound forms from its elements in rev-vdW-DF2. It has no spin–orbit coupling, whose lowering of a heavy atom would put deposition further downhill. No rate or simulation uses it. Against the tabulated enthalpies of 12 reductions of gaseous halides and oxides by H₂, the mean absolute error was 0.46 eV (20% of the mean size) in ωB97M-V, 0.55 (23%) in ωB97M(2) and 0.35 (15%) in CCSD(T). So ωB97M-V missed our pass mark (0.5 eV and 15%). On the 26 reactions by which the slabs' methods were checked, the mean absolute error was 0.72 eV (21% of the mean size) in ωB97M-V, 0.85 (25%) in ωB97M(2) and 0.32 (9.4%) in CCSD(T). On the 3 that burn ligands, the mean absolute error was 1.68 eV (2.7% of the mean size) in ωB97M-V, 1.68 (2.7%) in ωB97M(2) and 0.32 (2.1%) in CCSD(T) (on the 1 that gave a value). No scored case had Rh or Ir. The double hybrid ωB97M(2) can break down on Ni and Co complexes: it gives 4.0 eV for Ni(CO)4 → Ni + 4 CO, over twice CCSD(T)'s 1.9. No scored case had Co.", "enthalpy_at_25_°C_eV": {"ωB97M-V": -2.13, "ωB97M(2)": -0.42}}}, "doses": [{"dose": "CoCp2", "sum": "CoCp2(g) + 4 CCHCC* → Co(s) + 2 CCHCHCHC* + 4 CCHCHC*", "steps": [{"step": "CoCp2(g) → CoCp2*", "rev-vdW-DF2": [-1.39, 0.0, 3.8, 3.7, 3.7], "r²SCAN+rVV10": [-1.31, 0.0, 3.8, 3.7, 3.7], "optB88-vdW": [-1.42, 0.0, 3.8, 3.7, 3.7], "RPBE": [-0.11, 0.0, -0.6, -0.5, -0.4]}, {"step": "CoCp2* → Co(cyclo[CCHCHCHCH])(Cp)* + H*", "rev-vdW-DF2": [-1.62, 0.27, 11.1, 11.3, 11.5], "r²SCAN+rVV10": [-1.8, 0.34, 10.3, 10.6, 10.9], "optB88-vdW": [-1.44, 0.4, 9.7, 10.2, 10.5], "RPBE": [-0.49, 0.69, 6.6, 7.6, 8.3], "bonds_at_the_saddle": "C–H 1.52 Å", "log10_prefactor": 13.7}, {"step": "Co(cyclo[CCHCHCHCH])(Cp)* → Co(Cp)* + cyclo[CCHCHCHCH]*", "rev-vdW-DF2": [0.67, 0.8, 4.9, 6.3, 7.4], "r²SCAN+rVV10": [0.78, 0.78, 5.6, 7.0, 7.9], "optB88-vdW": [0.64, 0.76, 5.3, 6.7, 7.6], "RPBE": [0.47, 0.68, 6.1, 7.4, 8.3], "bonds_at_the_saddle": "Co–C 2.89 Å", "log10_prefactor": 13.3}, {"step": "Co(Cp)* → Co* + (Cp)*", "rev-vdW-DF2": [0.11, 0.52, 7.3, 8.1, 8.6], "r²SCAN+rVV10": [0.1, 0.55, 7.0, 7.9, 8.5], "optB88-vdW": [0.24, 0.66, 5.8, 6.9, 7.6], "RPBE": [0.72, 1.23, -0.3, 1.8, 3.3], "bonds_at_the_saddle": "Co–C 2.63 Å", "log10_prefactor": 12.6}, {"step": "(Cp)* → CHCHCHCHCH*", "rev-vdW-DF2": [0.26, 0.79, 4.8, 6.2, 7.1], "r²SCAN+rVV10": [0.16, 0.94, 3.3, 4.9, 6.0], "optB88-vdW": [0.36, 0.86, 4.1, 5.6, 6.6], "RPBE": [0.47, 0.93, 3.3, 4.9, 6.1], "bonds_at_the_saddle": "C–C 2.02 Å", "log10_prefactor": 13.1}, {"step": "cyclo[CCHCHCHCH]* → CHCHCHCHC*", "rev-vdW-DF2": [-0.53, 0.38, 8.8, 9.4, 9.9], "r²SCAN+rVV10": [-0.41, 0.42, 8.3, 9.0, 9.5], "optB88-vdW": [-0.5, 0.46, 7.9, 8.7, 9.3], "RPBE": [-0.4, 0.49, 7.5, 8.4, 9.0], "bonds_at_the_saddle": "C–C 1.86 Å", "log10_prefactor": 12.7}, {"step": "CHCHCHCHCH* → CHCHCHCHC* + H*", "rev-vdW-DF2": [-0.18, 0.32, 10.5, 11.0, 11.4], "r²SCAN+rVV10": [0.11, 0.69, 6.6, 7.8, 8.6], "optB88-vdW": [-0.21, 0.32, 10.5, 11.0, 11.4], "RPBE": [-0.18, 0.37, 10.0, 10.6, 11.0], "bonds_at_the_saddle": "C–H 1.63 Å", "log10_prefactor": 13.9}, {"step": "CHCHCHCHC* → CCHCHCHC* + H*", "times": "2", "rev-vdW-DF2": [-0.33, 0.26, 11.5, 11.9, 12.1], "r²SCAN+rVV10": [-0.3, 0.42, 9.8, 10.4, 10.9], "optB88-vdW": [-0.4, 0.25, 11.6, 11.9, 12.2], "RPBE": [-0.6, 0.25, 11.6, 11.9, 12.1], "bonds_at_the_saddle": "C–H 1.60 Å", "log10_prefactor": 14.1}, {"step": "CCHCC* + H* → CCHCHC*", "times": "4", "rev-vdW-DF2": [-0.38, 0.96, 2.7, 4.5, 5.8], "r²SCAN+rVV10": [0.0, 1.19, 0.2, 2.5, 4.0], "optB88-vdW": [-0.45, 0.98, 2.5, 4.4, 5.6], "RPBE": [-0.44, 0.99, 2.4, 4.3, 5.6], "bonds_at_the_saddle": "C–H 1.40 Å", "log10_prefactor": 13.0}, {"step": "Co* → Co(s)", "reaction_energy_eV": {"rev-vdW-DF2": -1.03, "r²SCAN+rVV10": -0.95, "optB88-vdW": -0.98, "RPBE": -0.94}}]}, {"dose": "chd", "sum": "2 CCHCHCHC* + 4 CCHCHC* → 5/3 C6H6(g) + 4 CCHCC*", "steps": [{"step": "CCHCHCHC* → CCHCCHC* + H*", "times": "1/3", "rev-vdW-DF2": [0.49, 0.98, 3.8, 5.4, 6.5], "r²SCAN+rVV10": [0.73, 1.3, 0.4, 2.6, 4.1], "optB88-vdW": [0.69, 1.2, 1.5, 3.5, 4.8], "RPBE": [1.01, 1.53, -2.0, 0.6, 2.4], "bonds_at_the_saddle": "C–H 1.63 Å", "log10_prefactor": 14.0}, {"step": "CCHCCHC* → CCHC* + CHC*", "times": "1/3", "rev-vdW-DF2": [0.32, 1.21, 1.0, 3.2, 4.7], "r²SCAN+rVV10": [0.24, 1.17, 1.5, 3.6, 5.1], "optB88-vdW": [0.35, 1.25, 0.6, 2.9, 4.5], "RPBE": [0.33, 1.27, 0.4, 2.7, 4.3], "bonds_at_the_saddle": "C–C 2.08 Å", "log10_prefactor": 13.8}, {"step": "CCHC* → CHC* + C*", "times": "1/3", "rev-vdW-DF2": [0.11, 1.08, 2.3, 4.3, 5.6], "r²SCAN+rVV10": [0.18, 1.13, 1.8, 3.8, 5.3], "optB88-vdW": [0.13, 1.1, 2.1, 4.1, 5.5], "RPBE": [0.26, 1.2, 1.0, 3.2, 4.7], "bonds_at_the_saddle": "C–C 2.02 Å", "log10_prefactor": 13.7}, {"step": "CCHCHC* → CCHCC* + H*", "times": "4", "rev-vdW-DF2": [0.38, 1.34, 0.2, 2.5, 4.1], "r²SCAN+rVV10": [0.0, 1.19, 1.8, 3.8, 5.2], "optB88-vdW": [0.45, 1.43, -0.7, 1.8, 3.5], "RPBE": [0.44, 1.43, -0.7, 1.7, 3.4], "bonds_at_the_saddle": "C–H 1.40 Å", "log10_prefactor": 14.3}, {"step": "CCHCHCHC* + H* → CHCHCHCHC*", "times": "5/3", "rev-vdW-DF2": [0.33, 0.59, 6.9, 8.0, 8.8], "r²SCAN+rVV10": [0.3, 0.72, 5.5, 6.8, 7.8], "optB88-vdW": [0.4, 0.66, 6.1, 7.4, 8.3], "RPBE": [0.6, 0.86, 4.0, 5.6, 6.8], "bonds_at_the_saddle": "C–H 1.60 Å", "log10_prefactor": 13.2}, {"step": "CHCHCHCHC* → CHCHCCHC* + H*", "times": "5/3", "rev-vdW-DF2": [0.07, 0.57, 8.5, 9.3, 9.9], "r²SCAN+rVV10": [0.12, 0.66, 7.5, 8.5, 9.2], "optB88-vdW": [0.15, 0.66, 7.5, 8.5, 9.2], "RPBE": [0.22, 0.74, 6.7, 7.8, 8.6], "bonds_at_the_saddle": "C–H 1.63 Å", "log10_prefactor": 14.3}, {"step": "CHCHCCHC* → CHCCHC* + CH*", "times": "5/3", "rev-vdW-DF2": [0.11, 1.13, 1.8, 3.9, 5.3], "r²SCAN+rVV10": [0.35, 1.35, -0.5, 1.9, 3.6], "optB88-vdW": [0.16, 1.21, 1.0, 3.2, 4.7], "RPBE": [0.17, 1.21, 0.9, 3.1, 4.7], "bonds_at_the_saddle": "C–C 1.97 Å", "log10_prefactor": 13.8}, {"step": "2 CH* → C2H2*", "rev-vdW-DF2": [-0.46, 0.75, 5.1, 6.5, 7.5], "r²SCAN+rVV10": [-1.15, 0.46, 8.2, 9.0, 9.7], "optB88-vdW": [-0.42, 0.79, 4.6, 6.1, 7.2], "RPBE": [-0.56, 0.72, 5.3, 6.7, 7.7], "bonds_at_the_saddle": "C–C 1.89 Å", "log10_prefactor": 13.0}, {"step": "CCHCHC* + C2H2* → CHCHCCHCHC*", "times": "5/3", "rev-vdW-DF2": [0.23, 1.03, 1.5, 3.5, 4.9], "r²SCAN+rVV10": [0.18, 1.11, 0.8, 2.9, 4.3], "optB88-vdW": [0.21, 1.02, 1.7, 3.6, 4.9], "RPBE": [0.24, 1.11, 0.7, 2.8, 4.3], "bonds_at_the_saddle": "C–C 2.35 Å", "log10_prefactor": 12.6}, {"step": "CHCHCCHCHC* + H* → CHCHCHCHCHC*", "times": "5/3", "rev-vdW-DF2": [-0.05, 0.67, 6.3, 7.6, 8.5], "r²SCAN+rVV10": [-0.03, 0.72, 5.8, 7.2, 8.1], "optB88-vdW": [-0.13, 0.64, 6.7, 7.9, 8.8], "RPBE": [-0.15, 0.62, 6.9, 8.0, 8.9], "bonds_at_the_saddle": "C–H 1.57 Å", "log10_prefactor": 13.5}, {"step": "CHCHCHCHCHC* + H* → CHCHCHCHCHCH*", "times": "5/3", "rev-vdW-DF2": [0.04, 0.5, 8.1, 9.1, 9.7], "r²SCAN+rVV10": [-0.09, 0.59, 7.2, 8.3, 9.1], "optB88-vdW": [0.02, 0.51, 8.0, 9.0, 9.6], "RPBE": [-0.01, 0.52, 7.9, 8.9, 9.6], "bonds_at_the_saddle": "C–H 1.68 Å", "log10_prefactor": 13.5}, {"step": "CHCHCHCHCHCH* → C6H6*", "times": "5/3", "rev-vdW-DF2": [-0.56, 0.38, 8.8, 9.6, 10.1], "r²SCAN+rVV10": [-0.68, 0.32, 9.5, 10.1, 10.6], "optB88-vdW": [-0.63, 0.36, 9.1, 9.8, 10.3], "RPBE": [-0.7, 0.31, 9.6, 10.2, 10.6], "bonds_at_the_saddle": "C–C 2.01 Å", "log10_prefactor": 12.9}, {"step": "C6H6* → C6H6(g)", "times": "5/3", "rev-vdW-DF2": [1.63, 1.63, -1.2, 1.8, 3.9], "r²SCAN+rVV10": [1.61, 1.61, -1.0, 1.9, 4.0], "optB88-vdW": [1.41, 1.41, 1.1, 3.7, 5.5], "RPBE": [-0.24, 0.0, 13.0, 13.1, 13.1], "log10_prefactor": 16.1}, {"step": "CHCCHC* + H* → CH2CCHC*", "times": "5/3", "rev-vdW-DF2": [0.46, 0.86, 4.2, 5.8, 6.9], "r²SCAN+rVV10": [0.63, 0.94, 3.3, 5.1, 6.3], "optB88-vdW": [0.33, 0.88, 3.9, 5.6, 6.7], "RPBE": [0.32, 0.87, 4.0, 5.7, 6.8], "bonds_at_the_saddle": "C–H 1.39 Å", "log10_prefactor": 13.3}, {"step": "CH2CCHC* + H* → CH3CCHC*", "times": "5/3", "rev-vdW-DF2": [0.03, 0.46, 8.1, 9.0, 9.6], "r²SCAN+rVV10": [-0.05, 0.52, 7.5, 8.5, 9.2], "optB88-vdW": [-0.03, 0.5, 7.8, 8.7, 9.4], "RPBE": [-0.14, 0.46, 8.1, 9.0, 9.7], "bonds_at_the_saddle": "C–H 1.56 Å", "log10_prefactor": 13.1}, {"step": "CH3CCHC* + H* → CH3CHCHC*", "times": "5/3", "rev-vdW-DF2": [0.06, 0.49, 8.1, 9.0, 9.7], "r²SCAN+rVV10": [-0.05, 0.56, 7.3, 8.4, 9.2], "optB88-vdW": [0.0, 0.51, 7.9, 8.9, 9.5], "RPBE": [-0.09, 0.51, 7.9, 8.8, 9.5], "bonds_at_the_saddle": "C–H 1.61 Å", "log10_prefactor": 13.4}, {"step": "CH3CHCHC* → CH2CHCHC* + H*", "times": "5/3", "rev-vdW-DF2": [-0.28, 0.37, 9.8, 10.3, 10.6], "r²SCAN+rVV10": [-0.16, 0.44, 9.1, 9.7, 10.1], "optB88-vdW": [-0.22, 0.48, 8.6, 9.3, 9.8], "RPBE": [-0.06, 0.6, 7.3, 8.2, 8.9], "bonds_at_the_saddle": "C–H 1.49 Å", "log10_prefactor": 13.5}, {"step": "CH2CHCHC* → CHCHCHC* + H*", "times": "5/3", "rev-vdW-DF2": [-0.19, 0.42, 9.6, 10.1, 10.5], "r²SCAN+rVV10": [-0.18, 0.44, 9.4, 10.0, 10.4], "optB88-vdW": [-0.09, 0.54, 8.3, 9.1, 9.7], "RPBE": [-0.02, 0.59, 7.8, 8.7, 9.3], "bonds_at_the_saddle": "C–H 1.58 Å", "log10_prefactor": 13.9}, {"step": "CHCHCHC* → CCHCHC* + H*", "times": "5/3", "rev-vdW-DF2": [-0.09, 0.42, 9.9, 10.5, 11.0], "r²SCAN+rVV10": [0.06, 0.59, 8.1, 9.0, 9.7], "optB88-vdW": [-0.07, 0.45, 9.5, 10.2, 10.7], "RPBE": [-0.03, 0.5, 9.1, 9.9, 10.4], "bonds_at_the_saddle": "C–H 1.66 Å", "log10_prefactor": 14.2}, {"step": "CHC* + H* → C2H2*", "times": "2/3", "rev-vdW-DF2": [-0.25, 0.68, 6.4, 7.6, 8.5], "r²SCAN+rVV10": [-0.32, 0.85, 4.6, 6.2, 7.3], "optB88-vdW": [-0.28, 0.7, 6.2, 7.5, 8.4], "RPBE": [-0.34, 0.73, 5.9, 7.2, 8.2], "bonds_at_the_saddle": "C–H 1.68 Å", "log10_prefactor": 13.6}, {"step": "C* + H* → CH*", "times": "1/3", "rev-vdW-DF2": [-0.28, 0.75, 5.6, 7.0, 8.0], "r²SCAN+rVV10": [-0.4, 0.82, 4.9, 6.4, 7.5], "optB88-vdW": [-0.33, 0.76, 5.5, 7.0, 8.0], "RPBE": [-0.44, 0.75, 5.6, 7.0, 8.0], "bonds_at_the_saddle": "C–H 1.66 Å", "log10_prefactor": 13.7}]}]}, "competing_reactions": {"fastest_steps_of_each_reactant_and_ligand": {"CoCp2*": [{"step": "CoCp2* → Co(cyclo[CCHCHCHCH])(Cp)* + H*", "values": "as above"}, {"step": "CoCp2* → CoCp2(g)", "rev-vdW-DF2": [1.39, 1.39, 3.7, 6.0, 7.7], "r²SCAN+rVV10": [1.31, 1.31, 4.5, 6.7, 8.3], "optB88-vdW": [1.42, 1.42, 3.4, 5.8, 7.4], "RPBE": [0.11, 0.11, 13.0, 13.1, 13.1], "log10_prefactor": 18.3}, {"step": "CoCp2* → Co(Cp)* + (Cp)*", "rev-vdW-DF2": [-1.57, 1.0, 3.2, 4.7, 5.8], "r²SCAN+rVV10": [-1.7, 0.91, 4.0, 5.4, 6.5], "optB88-vdW": [-1.46, 1.12, 1.8, 3.6, 4.9], "RPBE": [-0.71, 1.58, -3.0, -0.4, 1.5], "bonds_at_the_saddle": "Co–C 2.00 Å", "log10_prefactor": 13.5}], "chd*": [{"step": "chd* → cyclo[CH2CHCHCHCHCH]* + H*", "rev-vdW-DF2": [-0.52, 0.12, 12.6, 12.7, 12.7], "r²SCAN+rVV10": [-0.55, 0.08, 13.0, 13.0, 13.0], "optB88-vdW": [-0.48, 0.2, 11.8, 12.0, 12.2], "RPBE": [-0.37, 0.25, 11.3, 11.6, 11.8], "bonds_at_the_saddle": "C–H 1.39 Å", "log10_prefactor": 13.8}, {"step": "chd* → cyclo[CCHCH2CH2CHCH]* + H*", "rev-vdW-DF2": [0.2, 0.65, 7.7, 8.7, 9.4], "r²SCAN+rVV10": [0.28, 0.76, 6.4, 7.7, 8.5], "optB88-vdW": [0.22, 0.69, 7.2, 8.3, 9.1], "RPBE": [0.22, 0.68, 7.3, 8.4, 9.1], "bonds_at_the_saddle": "C–H 1.70 Å", "log10_prefactor": 14.4}, {"step": "chd* → chd(g)", "rev-vdW-DF2": [1.77, 1.77, -1.0, 2.3, 4.5], "r²SCAN+rVV10": [1.9, 1.9, -2.4, 1.1, 3.6], "optB88-vdW": [1.6, 1.6, 0.7, 3.7, 5.8], "RPBE": [-0.02, 0.0, 13.0, 13.1, 13.1], "log10_prefactor": 17.8}], "(Cp)*": [{"step": "(Cp)* → CHCHCHCHCH*", "values": "as above"}, {"step": "(Cp)* → cyclo[CCHCHCHCH]* + H*", "rev-vdW-DF2": [0.62, 1.12, 3.0, 4.9, 6.2], "r²SCAN+rVV10": [0.69, 1.36, 0.4, 2.7, 4.4], "optB88-vdW": [0.66, 1.16, 2.5, 4.5, 5.8], "RPBE": [0.69, 1.21, 2.0, 4.0, 5.5], "bonds_at_the_saddle": "C–H 1.81 Å", "log10_prefactor": 14.7}]}, "the_precursor_alone": {"about": "One dose and purge of the precursor on the clean face at 400 °C, in rev-vdW-DF2's simulation.", "gases_given_off_less_taken_up_per_nm2": {"H2(g)": 6.7, "CoCp2(g)": -1.6, "C2H2(g)": 0.017}, "left_on_each_nm2": {"C*": 4.5, "CCHCC*": 3.0}, "one_of_its_routes": "CoCp2(g) → Co(s) + 2 CCHCC* + 4 H2(g) + 2 C*", "steps": [{"step": "CoCp2(g) → CoCp2*", "values": "as above"}, {"step": "CoCp2* → Co(cyclo[CCHCHCHCH])(Cp)* + H*", "values": "as above"}, {"step": "Co(cyclo[CCHCHCHCH])(Cp)* → Co(Cp)* + cyclo[CCHCHCHCH]*", "values": "as above"}, {"step": "Co(Cp)* → Co* + (Cp)*", "values": "as above"}, {"step": "(Cp)* → CHCHCHCHCH*", "values": "as above"}, {"step": "cyclo[CCHCHCHCH]* → CHCHCHCHC*", "values": "as above"}, {"step": "CHCHCHCHCH* → CHCHCHCHC* + H*", "values": "as above"}, {"step": "CHCHCHCHC* → CCHCHCHC* + H*", "times": "2", "values": "as above"}, {"step": "CCHCHCHC* → CCHCCHC* + H*", "times": "2", "values": "as above"}, {"step": "CCHCCHC* → CCHC* + CHC*", "times": "2", "values": "as above"}, {"step": "CCHC* → CHC* + C*", "times": "2", "values": "as above"}, {"step": "CHC* → C2* + H*", "times": "2", "rev-vdW-DF2": [0.48, 1.22, 1.7, 3.8, 5.3], "r²SCAN+rVV10": [0.34, 1.28, 1.1, 3.3, 4.9], "optB88-vdW": [0.49, 1.25, 1.4, 3.5, 5.1], "RPBE": [0.53, 1.31, 0.8, 3.1, 4.7], "bonds_at_the_saddle": "C–H 1.69 Å", "log10_prefactor": 14.6}, {"step": "CHC* + C2* → CCHCC*", "times": "2", "rev-vdW-DF2": [-0.23, 0.95, 2.9, 4.7, 5.9], "r²SCAN+rVV10": [-0.07, 1.1, 1.3, 3.3, 4.8], "optB88-vdW": [-0.24, 0.97, 2.7, 4.5, 5.8], "RPBE": [-0.28, 0.98, 2.6, 4.4, 5.7], "bonds_at_the_saddle": "C–C 1.99 Å", "log10_prefactor": 13.0}, {"step": "2 H* → H2*, with no saddle by assumption", "times": "4", "note": "Many starts of H2* fell apart as they relaxed on the learned potential PET-MAD, so the simulation lets it split and rejoin with no saddle, beside any path that has one. DFT didn't test that.", "reaction_energy_eV": {"rev-vdW-DF2": 0.81, "r²SCAN+rVV10": 0.94, "optB88-vdW": 0.78, "RPBE": 0.78}}, {"step": "H2* → H2(g)", "times": "4", "rev-vdW-DF2": [0.29, 0.29, 11.6, 12.0, 12.3], "r²SCAN+rVV10": [0.34, 0.34, 11.0, 11.6, 11.9], "optB88-vdW": [0.22, 0.22, 12.4, 12.7, 12.9], "RPBE": [0.02, 0.02, 13.0, 13.1, 13.1], "log10_prefactor": 14.6}, {"step": "Co* → Co(s)", "values": "as above"}]}, "by_thermodynamics": {"about": "Each reactant's most favourable overall reaction by itself or with the film, whatever its rate, among the calculated solids and this network's gases, by rev-vdW-DF2's free energy at 300 °C.", "CoCp2": {"reaction": "CoCp2(g) → Co(s) + 15/2 C(s) + 5/2 CH4(g)", "electronic energy, and free energy at 200, 300 and 400 °C with each gas at 1 bar, in eV": {"rev-vdW-DF2": [-4.98, -5.65, -5.78, -5.89], "r²SCAN+rVV10": [-5.1, -5.76, -5.89, -6.0], "optB88-vdW": [-5.12, -5.78, -5.91, -6.03], "RPBE": [-3.95, -4.61, -4.74, -4.86]}, "agreement": "The functionals agree on the sign at 300 °C, where they differ by up to 1.17 eV, or 21% of its mean size."}, "chd": {"reaction": "chd(g) → 4 C(s) + 2 CH4(g)", "electronic energy, and free energy at 200, 300 and 400 °C with each gas at 1 bar, in eV": {"rev-vdW-DF2": [-2.61, -3.19, -3.29, -3.38], "r²SCAN+rVV10": [-2.76, -3.33, -3.44, -3.53], "optB88-vdW": [-2.65, -3.22, -3.32, -3.42], "RPBE": [-2.14, -2.71, -2.81, -2.91]}, "agreement": "The functionals agree on the sign at 300 °C, where they differ by up to 0.63 eV, or 20% of its mean size."}}, "decomposition_in_the_gas": {"method": "Single points in Gaussian bases in our DFT code, on PBE0-D3(BJ) structures, for the single steps that a search with the learned potential OrbMol-v2 found likeliest. Saddles have transition-state theory's rates, and bonds that break without one a ceiling, from rejoining at every collision. The rates are for 10 Pa of the vapour in 100 Pa of N2, and are forward ones alone, so less is lost where the products rejoin. Surfaces, chains and routes of several steps aren't counted, and can be far faster. Against 5 measured rates of silanes' and aluminium alkyls' eliminations at high pressure, the rates were off by a mean factor of 18.1 in ωB97M-V, 19.8 in PBE0-D3(BJ) and 86.0 in r²SCAN-D4. As free-energy barriers, in ωB97M-V, 8 differences between them of over 0.2 eV (0.68 on average) were 29% off, and 100% had the right sign. So ωB97M-V missed our pass mark (tenfold, with differences under 50% off and 85% right in sign). No transition metal's rate was checked, nor the slowing at low pressure. These rates aren't in the simulation.", "CoCp2": {"fastest_at_400_°C": "CoCp2 → CoCp + Cp", "doubts": ["Some of these results are doubtful; see the notes after them."], "log10 of a ceiling on the calculated channels' forward rate per second at 200, 300 and 400 °C": {"ωB97M-V": [-18.3, -11.6, -6.9], "PBE0-D3(BJ)": [-18.1, -11.4, -6.7], "r²SCAN-D4": [-22.8, -15.3, -10.0], "ωB97M(2)": [-30.3, -21.5, -15.3], "CCSD(T)": [-26.1, -18.1, -12.4]}, "notes_on_the_results": {"doubts": ["ωB97M-V's energy of CoCp2 → CoCp + Cp is 71 kJ/mol below CCSD(T)'s 435 (both electronic), so the main value is unsure.", "The energy of CoCp2 → CoCp + Cp by ωB97M(2) lies 68 kJ/mol outside the other functionals' 361 to 404 (all electronic). Either side may be wrong."]}}, "chd": {"fastest_at_400_°C": "chd → cyclo[CH2CHCHCHCHCH] + H", "doubts": ["A molecule with a ring or a multiple bond often falls apart fastest by a shift of hydrogen, a retro-ene step or its ring's opening, which the total lacks."], "log10 of a ceiling on the calculated channels' forward rate per second at 200, 300 and 400 °C": {"ωB97M-V": [-17.9, -11.9, -7.6], "PBE0-D3(BJ)": [-15.8, -10.2, -6.2], "r²SCAN-D4": [-14.8, -9.3, -5.4], "ωB97M(2)": [-18.4, -12.3, -7.9], "CCSD(T)": [-18.5, -12.3, -8.0]}}}}, "simulated_growth": {"about": "Simulated every 25 °C. Growth is the metal's atoms a nm² in the last cycle, and counts from 0.15. It's unlimited, as in chemical vapour deposition, if it's over 30 or if a dose of the precursor by itself still deposits over a quarter as much after 200 to 1,900 s of it, on the shared steps, which lack any traps or routes that this cycle's add. That deposit may then still be changing, by tenfold or more. What one reactant deposits otherwise is named at about that share, and etching is a net loss of the metal. Such rates assume an endless supply of gas. Self-limited growth needn't be saturated, since the cycle may clear the residues that stop a reactant by itself. A window is where growth is self-limited, the metal's share of the deposit is within 9 at.% of the film's, the precursor doesn't go on depositing with its residues, and no foreign solid is named. One is named only if it's favoured at the end of every dose (in unlimited growth, of the precursor's), among the elements and the incomplete set of compounds, nearly all binary, that were calculated. The face also has to hold over one atom a nm² of each of its foreign elements, even if only in whole ligands, so a solid may be favoured within a window too. Of several, the one that gains most for each of its atoms is named, though another may be more stable. Where the cycles swing, and no solid passes that test in all of them, one that passes it in over half of them is named. All four functionals put every checked deposition from a halide, a carbonyl or RuO4 too far uphill, by about half of its enthalpy's mean size, so a lack of growth, or etching, may be false even where they agree.", "doubt": "The precursor's carbon has no sink in the model's main runs, so any that stays shuts the face, and limits the growth by assumption. A lack of deposition by the precursor alone, or a window's upper end, is therefore no sign that it's stable. In the other limit, if its carbon can also become graphite with no barrier, which may be too easy, the precursor alone first goes on depositing at 200 °C in rev-vdW-DF2. Only bare C atoms and chains become graphite, so any other fragments can jam the face, and delay that by over 100 K. At 100 °C in r²SCAN+rVV10 the cycles don't settle, but swing, and their mean is given. Such swings need the model's uniform layer, and may not be real. Near or below the simulated amounts of C*, DFT's layers rebuild the face or react, so their saturation is unsure, and a real face may go on reacting.", "rev-vdW-DF2": {"outcomes": {"50 to 100 °C": "self-limited growth, with solid C favoured", "125 to 150 °C": "no growth of Co, with solid C favoured", "175 to 275 °C": "self-limited growth, with solid C favoured", "300 to 650 °C": "no growth of Co, with solid C favoured"}, "°C": [100, 150, 200, 250, 300, 350, 400], "Co in a cycle": [0.34, 0.07, 0.34, 0.2, 0.12, 0, 0], "Co from the precursor alone, with no sink for its carbon": [0.0098, 0, 0, 0, 0, 0, 0], "Co from the precursor alone, if its residues can form solids, and its carbon graphite, with no barrier": [0.0098, 0, 0.82, 2.5, 12, 330, 4500], "still_changing_in_the_last_cycle": "125 °C", "earlier_cycles_that_did_grow_where_the_last_doesn't,_if_ten_or_more": {"125 °C": 49, "150 °C": 11}, "where_the_layer_swings_from_cycle_to_cycle_so_that_the_last_ones'_mean_is_given": "475 to 650 °C", "C left in broken ligands by its first dose": [10, 15, 16, 16, 16, 16, 16]}, "r²SCAN+rVV10": {"outcomes": {"50 °C": "no growth of Co", "75 to 650 °C": "self-limited growth, with solid C favoured"}, "°C": [100, 150, 200, 250, 300, 350, 400], "Co in a cycle": [0.86, 1.3, 0.57, 0.77, 1.3, 1.1, 0.94], "Co from the precursor alone, with no sink for its carbon": [0, 0.0078, 0, 0, 0, 0, 0], "Co from the precursor alone, if its residues can form solids, and its carbon graphite, with no barrier": [0, 0.0078, 0, 0.51, 3.3, 38, 400], "where_the_layer_swings_from_cycle_to_cycle_so_that_the_last_ones'_mean_is_given": "100 °C", "C left in broken ligands by its first dose": [9.5, 11, 16, 16, 16, 17, 17], "at_50_°C_where_the_cycles_give_no_growth": {"left_on_each_nm2": {"H*": 7.5, "C6H6*": 2.0, "Co(cyclo[CCHCHCHCH])(Cp)*": 0.54}, "most_limiting_step": "Co(cyclo[CCHCHCHCH])(Cp)* → Co(Cp)* + cyclo[CCHCHCHCH]*, in the dose and purge of chd. Its barrier on the bare face is 0.78 eV. Made ten times faster both ways, it raises the growth a few cycles later from 0.014 to 0.04, the most of 19 tried that pile up no residue. Over the last 20 of 200 more cycles the mean growth is 0.04 with that haste, and 0.014 without."}}, "optB88-vdW": {"outcomes": {"50 to 100 °C": "self-limited growth, with solid C favoured", "125 to 200 °C": "no growth of Co, with solid C favoured", "225 to 275 °C": "self-limited growth, with solid C favoured", "300 to 650 °C": "no growth of Co, with solid C favoured"}, "°C": [100, 150, 200, 250, 300, 350, 400], "Co in a cycle": [0.17, 0, 0.0094, 0.4, 0.13, 0, 0], "Co from the precursor alone, with no sink for its carbon": [0, 0, 0, 0, 0, 0, 0], "Co from the precursor alone, if its residues can form solids, and its carbon graphite, with no barrier": [0, 0, 0, 1.4, 4.7, 63, 670], "C left in broken ligands by its first dose": [11, 16, 16, 16, 16, 16, 16]}, "RPBE": {"outcomes": {"50 to 275 °C": "no growth of Co", "300 to 650 °C": "no growth of Co, with solid C favoured"}, "°C": [100, 150, 200, 250, 300, 350, 400], "Co in a cycle": [0, 0, 0, 0, 0, 0, 0], "Co from the precursor alone, with no sink for its carbon": [0, 0, 0, 0, 0, 0, 0], "Co from the precursor alone, if its residues can form solids, and its carbon graphite, with no barrier": [0, 0, 0, 0, 0, 0, 0], "C left in broken ligands by its first dose": [0, 0, 0, 0, 0, 0, 0], "at_400_°C_where_the_cycles_give_no_growth": {"left_on_each_nm2": {"C2*": 1.1, "C*": 1.1}, "most_limiting_step": "C2H2* → C2H2(g), in the dose and purge of chd. Its barrier on the bare face is 2.08 eV. Made ten times faster both ways, it raises the growth a few cycles later from 3.7e-05 to 8.2e-05, the most of 2 tried that pile up no residue. Over the last 20 of 200 more cycles the mean growth is 0.00013 with that haste, and 3.4e-05 without."}}, "rev-vdW-DF2, if every adsorbate crowds every other": {"50 to 125 °C": "self-limited growth, with solid C favoured", "150 °C": "no growth of Co, with solid C favoured", "175 to 300 °C": "self-limited growth, with solid C favoured", "325 to 650 °C": "no growth of Co, with solid C favoured"}}, "one_simulated_cycle": {"about": "Cycle 11 of rev-vdW-DF2's simulation at 200 °C, on each nm². Only the largest amounts are given.", "doses": [{"dose": "CoCp2", "gases_given_off_less_taken_up": {"H2(g)": 0.87, "CoCp2(g)": -0.34}, "left_after_its_purge": {"C*": 3.1, "CCHCC*": 0.88, "CCHCHCHC*": 0.79, "CCHCHCCHC*": 0.43, "CCHCHC*": 0.28, "CHCCHC*": 0.27}}, {"dose": "chd", "gases_given_off_less_taken_up": {"chd(g)": -14000000, "C6H6(g)": 14000000, "H2(g)": 14000000, "cyclo[CH2CH2CH2CH2CHCH](g)": 1.3, "C2H4(g)": 0.5, "CpH(g)": 0.0094, "CH4(g)": 0.0078}, "left_after_its_purge": {"C*": 3.0, "CCHCC*": 0.85, "CHCCHC*": 0.52, "CCHCHCHC*": 0.45, "CHC*": 0.3, "CCHCHC*": 0.29}}]}, "simulated_window_up_to_400_°C": {"rev-vdW-DF2": "none", "r²SCAN+rVV10": "none", "optB88-vdW": "none", "RPBE": "none", "agreement": "No functional has one.", "rev-vdW-DF2, if every adsorbate crowds every other": "none", "self-limited growth, without the window's other conditions": {"rev-vdW-DF2": "50 to 100 and 175 to 275 °C", "r²SCAN+rVV10": "75 to 400 °C", "optB88-vdW": "50 to 100 and 225 to 275 °C", "RPBE": "none"}}}